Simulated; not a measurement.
{"formula": "FrLiCdS2", "space_group": "I-4m2", "property": "spin–orbit splittings at the band edges", "method": {"name": "r²SCAN with spin–orbit coupling", "program": "dft", "known_error": "In our tests on 11 semiconductors with no atom heavier than tellurium, r²SCAN's split-off energies were typically 5% under the measured ones (in Carrier and Wei, arXiv:cond-mat/0403409), while its gaps are usually too narrow, and its spin splittings have had only one test against measurement (Sakano et al., arXiv:1205.3005)."}, "notes": ["The bands, and so the gap, were made self-consistent with spin–orbit coupling, with no atom moved.", "The remaining notes are on the crystal's structure and ground state.", "Nearly all the compounds of Fr from which the hull is built are copies of like elements' compounds, so a missing competing phase is likelier than usual.", "The gap in r²SCAN+rVV10 is typically 20 to 30% too narrow, by our tests."], "structure": {"cell": {"a": 4.254, "c": 14.328}, "sites": [["Fr", "2a", 0, 0, 0], ["Li", "2c", 0, 0.5, 0.25], ["Cd", "2d", 0, 0.5, 0.75], ["S", "4e", 0, 0, 0.3475]], "relaxed_in": "r²SCAN+rVV10", "starting_structure": "a guess, made by putting other elements into another crystal's structure, with its cell estimated from like compounds, by learned potentials and a fit to DFT's volumes"}, "values": {"r²SCAN_gap_without_the_coupling_eV": 2.53, "r²SCAN_gap_with_the_coupling_eV": 2.49, "valence_top_at": "Γ", "conduction_bottom_at": "Γ", "valence_split_off_energy_eV": 0.17, "valence_spin_splitting_meV": 2, "valence_spin_splitting_coefficient_α_eV_Å": 0.08, "conduction_spin_splitting_meV": 0, "conduction_spin_splitting_coefficient_α_eV_Å": "under 0.05"}, "ground_state": {"method": "r²SCAN+rVV10", "program": "dft", "energy_above_hull_meV_per_atom": 0, "magnetic_order": "none"}, "notes_on_the_results": {"notes": ["Without the coupling, the valence edge at Γ has three levels within 96 meV. With it, the second pair of levels there lies 79 meV lower than the first, and the third 225 meV lower. That fits one threefold level which the crystal field has split, with a split-off energy of 170 meV, though the levels' orbitals weren't examined.", "Without the coupling, the conduction edge isn't a threefold level that lies clear of the other bands, so it gets no split-off energy.", "Spins at the valence edge: the band's two branches lie 1.8 meV apart. The edge lies 0.011 Å⁻¹ from Γ, where time reversal makes them meet, and under 1 meV higher than the band there. Near Γ they part by 2αk, with a linear coefficient α of 0.08 eV Å across [0 0 1] and next to nothing along it. The spins turn the opposite way to k as k goes round the point, in Dresselhaus's pattern. Their component along any one axis makes up at most 50% of their squared length, with each direction of k weighted by its splitting squared. Rashba's pattern makes up 0% of the spins' squared length, with the same weights.", "Spins at the conduction edge: the band's two branches lie within 1 meV of each other. Near Γ they have no splitting that is linear in k, or one with a coefficient under 0.05 eV Å. The fit gives about 0.008, which is too small to be resolved here."]}, "run_times": {"this_property": ["r²SCAN single point, 2 runs (5 atoms): 9 s (64 k-points) and 14 s (288 k-points) on 4 vCPUs (Intel Xeon).", "r²SCAN single point with band energies, 2 runs (5 atoms, 64 k-points): 6 s (bands at 3 k-points) and 15 s (bands at 54 k-points) on 4 vCPUs (Intel Xeon).", "r²SCAN+SOC single point with band energies (5 atoms, 64 k-points, with a search for the band edges over many further k-points): 35 s on 16 vCPUs (Intel Xeon).", "Together these used 12 vCPU-minutes."]}}